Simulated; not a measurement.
{"formula": "Y2Ni5Pt5", "space_group": "Pmmm", "property": "magnetocrystalline anisotropy and orbital moments", "method": {"name": "r²SCAN with spin–orbit coupling, in the projected form, by second variation, summed by tetrahedra, without the spins' canting", "program": "dft", "known_error": "On 20 ferromagnetic metals in our tests, given their measured structures and orders, it had the measured easy direction for 16 and the anisotropy constant within a factor of two for 10, but another order can reverse its sign. r²SCAN has no unique form for spins that can tilt. On 60 random magnets with small cells, in the DFT code but with smearing, older PAW data and coarser k-meshes, the spin–orbit part in its multicollinear form, which we trust less, differed from the projected form's by a median of 21%, and had the other sign for 6."}, "notes": ["With so heavy an element, second variation can be a third off a self-consistent result.", "The anisotropy is for 0 K, and includes the dipolar energy. We haven't tested the orbital moments against measurements.", "An element's sites are numbered as they come in the structure.", "The remaining notes are on the crystal's structure and ground state.", "r²SCAN can give a metal moments that are too large, or that the real one lacks, and can choose the wrong order."], "caution": "Some of these results are doubtful; see the notes after them.", "structure": {"cell": {"a": 4.233, "b": 4.99, "c": 8.954}, "sites": [["Y", "1a", 0, 0, 0], ["Y", "1g", 0, 0.5, 0.5], ["Ni", "1d", 0.5, 0, 0.5], ["Ni", "4v", 0.5, 0.2495, 0.2589], ["Pt", "1f", 0.5, 0.5, 0], ["Pt", "2q", 0, 0, 0.3347], ["Pt", "2r", 0, 0.5, 0.18]], "relaxed_in": "r²SCAN", "starting_structure": "a calculated one from the Alexandria database"}, "values": {"anisotropy_constant_MJ_per_m3": 0.034, "anisotropy_energy_meV_per_magnetic_atom": 0.0081, "easy_axis": "a", "hard_axis": "c", "direction_is_clear_of_the_k_point_error": false, "spin_magnetisation_T": 0.22, "orbital_moments_μB": {"spins along a": {"Y1": -0.004, "Ni1": 0.057, "Ni2": 0.049, "Pt1": 0.047, "Pt2": 0.03, "Pt3": 0.022}, "spins along b": {"Y1": -0.003, "Ni1": 0.03, "Ni2": 0.022, "Pt1": 0.025, "Pt2": 0.059, "Pt3": 0.04}}}, "ground_state": {"method": "r²SCAN", "program": "dft", "energy_above_hull_meV_per_atom": 53, "magnetic_order": "ferromagnetic"}, "notes_on_the_results": {"notes": ["Spin–orbit coupling is added to the collinear state by second variation. In r²SCAN the spin moments within atomic spheres are Y1 −0.04, Y2 −0.04, Ni1 0.72, Ni2 0.67, Pt1 0.13, Pt2 0.16, Pt3 0.13 μB.", "The easiest direction comes out as a. Spins along b cost 0.0081 meV per magnetic atom more, and along c, the hardest, 0.0600. The barrier between the first two is K = 0.034 MJ/m³, to within about 0.128 from the k-points and how they are summed. K is too near its error, so which direction is easier isn't settled.", "In meV per magnetic atom, the energy along b less that along a is made of +0.071 from spin–orbit coupling in second variation with smearing, −0.060 from removing the smearing and −0.002 from the dipolar fields between the atoms (without a sample's shape). Half the change in each element's spin–orbit energy is Y −0.004, Ni +0.197, Pt −0.015. That splits what two elements cause together equally between them, and would add up to the first part if second order were exact. Here the shares add up to +0.178, which is far from it, so they are at best a rough guide to which element causes the anisotropy.", "Orbital moments are means over a site's atoms, projected on orthogonalised (Löwdin) atomic orbitals, in second variation, and positive where parallel to the atom's spin.", "The anisotropy field 2|K|/M would be 0.395 T and the hardness 0.95, but no field, magnetic hardness or energy product is given as a value, since K's sign isn't settled.", "The dipolar part is summed over the spin density of the run without spin–orbit coupling. It leaves out each atom's field on itself, taking an atom to be all the points that lie nearest to it. With touching spheres as the atoms, it would be −0.0021 meV per magnetic atom, in place of −0.0022.", "In its projected form, r²SCAN sees the spin density only along the direction that is being tested, so a tilt of the spins away from that direction has no exchange field. Symmetry lets the spins cant when they lie along some of these directions. The projected form leaves out the energy of that canting, which can exceed the whole anisotropy, and reverse its sign.", "By the DFT code's own check, second variation's spin–orbit part may be off even in sign, through terms of higher order in the coupling or too coarse a k-mesh.", "The finest k-mesh has 5,832 points. The directions' energies are summed on it by tetrahedra, which have no smearing but converge more slowly with the k-mesh. The density, the spin and orbital moments and the elements' shares have a Gaussian smearing of 0.1 eV. The PAW data and the cutoff, of 627 eV, are the defaults of the DFT code."]}, "run_times": {"this_property": ["r²SCAN single point (12 atoms, 216 k-points, spin-polarised): 59 s on 8 vCPUs (Intel Xeon).", "NumPy and SciPy, dipolar sum over the spin density: 10 s on 8 vCPUs (Intel Xeon).", "r²SCAN single point with force-theorem magnetic anisotropy, continued from the converged state, 2 runs (12 atoms, 216 k-points, spin-polarised): 8.3 min (1,728-point k-mesh for the non-self-consistent bands) and 19 min (5,832-point k-mesh for the non-self-consistent bands) on 8 vCPUs (Intel Xeon).", "Together these used 3.8 vCPU-hours."]}}